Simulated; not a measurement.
{"formula": "SrLaMnTaO6", "space_group": "Pc", "property": "magnetic ordering temperature, exchange couplings and magnons", "method": {"name": "r²SCAN+U (U = 1.7 eV on Mn) fit to collinear orders' energies, with a classical Monte Carlo", "program": "The DFT code and UppASD 6.0.2", "known_error": "On oxides and fluorides with a U it was mostly too low, and came within a quarter of the measured ordering temperature for 7 of 9 in our first test but only 1 of 11 in a second, where it gave 0.1 to 2 times the measured one, and it was far too high for a ferromagnetic iodide."}, "notes": ["These values belong to the calculated collinear order, which may well not be the real one, and another order would have others.", "The couplings are from the energies of collinear orders, with the relaxed crystal held. 21 runs were made, in cells of up to 40 atoms. The k-meshes have 16 to 36 points.", "The Curie–Weiss temperature is much rougher than an ordering temperature, and can have the wrong sign where couplings compete.", "A coupling's neighbours are the number of such pairs that an atom of its first site has, on average.", "With the same couplings, quantum spins S would have mean-field and Curie–Weiss temperatures (S + 1)/S times as large as these classical ones.", "With a U the couplings and magnons may still be too strong. Classical spins order too low, which can hide that in the temperature.", "The values leave out spin–orbit coupling.", "The remaining notes are on the crystal's structure and ground state.", "In our tests on oxides of divalent Mn or Ni, the gap in r²SCAN with a U was mostly too narrow, by up to 1.8 eV.", "r²SCAN+U can choose the wrong magnetic order, or give one to a crystal that really has none."], "caution": "Some of these results are doubtful; see the notes after them.", "structure": {"cell": {"a": 5.681, "b": 5.791, "c": 9.863, "beta": 125.13}, "sites": [["Sr", "2a", 0, 0.2137, 0], ["La", "2a", 0.4795, 0.2973, 0.4973], ["Mn", "2a", 0.2414, 0.2455, 0.7498], ["Ta", "2a", 0.7424, 0.2467, 0.2502], ["O", "2a", 0.0751, 0.0564, 0.2978], ["O", "2a", 0.4303, 0.4508, 0.2131], ["O", "2a", 0.5089, 0.038, 0.7021], ["O", "2a", 0.5799, 0.2793, 0.0124], ["O", "2a", 0.8865, 0.2251, 0.4894], ["O", "2a", 0.9933, 0.48, 0.7975]], "relaxed_in": "r²SCAN+U (U = 1.7 eV on Mn)", "starting_structure": "a calculated one from the Materials Project"}, "values": {"neel_temperature_K": 6.9, "mean_field_temperature_K": 12, "curie_weiss_temperature_K": -27, "model_keeps_the_order": null, "magnon_bandwidth_meV": null, "mean_spins_with_what_they_induce_μB": {"Mn": 5.0}, "chief_couplings": [{"pair": "Mn–Mn", "distance_Å": 5.69, "neighbours": 6, "spins": "33% opposed", "J_meV": {"from": -0.41, "to": -0.24}}, {"pair": "Mn–Mn", "distance_Å": 5.75, "neighbours": 4, "spins": "half opposed", "J_meV": -0.4}, {"pair": "Mn–Mn", "distance_Å": 5.79, "neighbours": 2, "spins": "opposed", "J_meV": -0.48}, {"pair": "Mn–Mn", "distance_Å": 8.07, "neighbours": 2, "spins": "opposed", "J_meV": -0.44}, {"pair": "Mn–Mn", "distance_Å": 8.11, "neighbours": 2, "spins": "opposed", "J_meV": -0.85}]}, "ground_state": {"method": "r²SCAN+U", "program": "dft", "energy_above_hull_meV_per_atom": 0, "magnetic_order": "antiferromagnetic"}, "notes_on_the_results": {"notes": ["They are fitted to E = −Σ J e·e over pairs of unit vectors, so a positive J favours parallel spins. There are 8 couplings, out to 8.1 Å, which take in those of longer bonds. The fit misses the energies by 0.01 meV per spin, where those energies span 5.1 meV per spin.", "All of one atom's couplings add up to: Mn +3.07 meV. In such a sum each counts as positive where it favours this order. In the model, parallel spins lie 5.1 meV per spin above this order, with the structure held.", "Cooled in UppASD, the model ends in a spiral or canted state, 0.01 meV per spin below this order. That gain is 0.4% of the cooled state's energy. In that state the Mn–Mn pairs at 5.75 Å that are opposed in this order have a mean cosine of 0.00, and the Mn–Mn pairs at 5.75 Å that are parallel in this order have a mean cosine of 0.00. The gain is under twice what the fit misses its own energies by, so it doesn't show which state is really lower.", "In a classical Monte Carlo (UppASD) the cooled state orders at 6.9 K, against 12 K in mean field. That state isn't the collinear order that was calculated, but is nearly level with it and has no net moment either, so its temperatures are taken for the crystal's. Couplings that oppose this order cancel 40% of those that favour it. The Monte Carlo's figure is sensitive to errors in that share."]}, "run_times": {"this_property": ["r²SCAN+U single point, 20 runs (spin-polarised): from 12 s (20 atoms, 36 k-points) to 41 s (40 atoms, 18 k-points) on 16 vCPUs (AMD EPYC), summing to 9.2 min.", "r²SCAN+U single point (20 atoms, 36 k-points, spin-polarised): 32 s on 4 vCPUs (AMD EPYC).", "UppASD, classical Heisenberg Monte Carlo temperature scan with the model's ground state (4 spins and 32 couplings per cell, supercells of some thousands of spins): 1.7 min on 16 vCPUs (AMD EPYC).", "Together these used 2.9 vCPU-hours."]}}